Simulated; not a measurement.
{"formula": "RbTl2MnBr6", "space_group": "P1", "property": "magnetic ground state among collinear orders", "method": {"name": "r²SCAN+U+rVV10 (U = 1.7 eV on Mn)", "program": "dft", "known_error": "On oxides and halides with a U in our tests, it told rightly whether a magnet has a net moment or is an antiferromagnet in 158 of 184, missed measured ordered moments by 0.3 μB on average, and gave an order to 10 of 11 that really have none. Its competing phases and elements may have used any of our builds. Put on one zero, their energies agreed within 0.13 meV per atom in nine of ten, but about one magnetic run in fifty ended in another state."}, "notes": ["The moments are spins alone, and a site's is that within a sphere whose radius is about 0.4 of its atom's shortest bond.", "A label such as Mn1 counts that element's sites, in the structure's order.", "The values with spin–orbit coupling rest on a further run, with no atom moved and the spins started along c. All the others leave it out.", "In our tests on five chlorides and bromides, the gap in r²SCAN with a U was up to 1.5 eV too narrow."], "caution": "Some of these results are doubtful; see the notes after them.", "values": {"magnetic_order": "ferromagnetic", "kind_of_order_is_decided_in_this_method": false, "net_moment_μB_per_formula_unit": 4.0, "magnetisation_T": 0.14, "site_moments_μB": {"Mn1": 3.99, "Mn2": 4.04, "Br4": -0.06, "Br8": -0.06, "Br1": -0.07, "Br6": -0.08, "Br7": -0.07, "Br12": -0.07, "Br5": -0.07, "Br9": -0.07}, "with_spin_orbit": {"sizes_of_spin_moments_μB": {"Mn": 4.02}, "net_spin_moment_μB_per_formula_unit": 4.01}, "without_it_on_the_same_k_points": {"sizes_of_spin_moments_μB": {"Mn": 4.02}, "net_spin_moment_μB_per_formula_unit": 4.0}, "list_of_orders_from_another_structure_or_filling": [{"order": "spins opposed in none of the Mn–Mn pairs at 7.24 Å, all at 7.40 Å and none at 7.61 Å", "energy_meV_per_magnetic_atom": -0.5}, {"order": "parallel spins", "energy_meV_per_magnetic_atom": 0}, {"order": "spins opposed in none of the Mn–Mn pairs at 7.24 Å, none at 7.40 Å and all at 7.61 Å", "energy_meV_per_magnetic_atom": 0.1}, {"order": "spins opposed in all of the Mn–Mn pairs at 7.24 Å, all at 7.40 Å and all at 7.61 Å", "energy_meV_per_magnetic_atom": 1.5}]}, "structure": {"cell": {"a": 10.946, "b": 8.771, "c": 10.415, "alpha": 91.73, "beta": 92.44, "gamma": 138.53}, "sites": [["Rb", "1a", 0, 0, 0], ["Rb", "1a", 0.6037, 0.0427, 0.4826], ["Tl", "1a", 0.0893, 0.4708, 0.7594], ["Tl", "1a", 0.1101, 0.6165, 0.2455], ["Tl", "1a", 0.5117, 0.528, 0.2608], ["Tl", "1a", 0.6558, 0.515, 0.7447], ["Mn", "1a", 0.0947, 0.0348, 0.5096], ["Mn", "1a", 0.5981, 0.0458, 0.0051], ["Br", "1a", 0.2071, 0.207, 0.7347], ["Br", "1a", 0.2471, 0.4551, 0.4393], ["Br", "1a", 0.2968, 0.5695, 0.0412], ["Br", "1a", 0.3972, 0.1885, 0.4854], ["Br", "1a", 0.4083, 0.0123, 0.836], ["Br", "1a", 0.5049, 0.1393, 0.1756], ["Br", "1a", 0.684, 0.9436, 0.8325], ["Br", "1a", 0.7771, 0.0623, 0.1797], ["Br", "1a", 0.7915, 0.8774, 0.5302], ["Br", "1a", 0.8986, 0.5139, 0.9723], ["Br", "1a", 0.94, 0.6117, 0.5773], ["Br", "1a", 0.9854, 0.8603, 0.2852]], "relaxed_in": "r²SCAN+U+rVV10 (U = 1.7 eV on Mn)", "starting_structure": "a calculated one from the Alexandria database"}, "ground_state": {"method": "r²SCAN+U+rVV10", "program": "dft", "energy_above_hull_meV_per_atom": 95}, "notes_on_the_results": {"notes": ["By their coarse meshes of k-points, the list's energies can be several meV off.", "The runs in the list of orders had another structure, spin state or filling of the orbitals than the ground state, so their energies don't measure the coupling of its spins.", "The crystal's relaxation began in space group P1 with 10 atoms in the primitive cell, and didn't keep that symmetry.", "The magnetic order is undecided, since an order that lay near or below parallel spins in rougher runs has no final run on this structure. The values are for the lowest that has one.", "This is the lowest state found from 19 collinear starts. The list's distances and energies, per Mn, are from rougher runs with fewer k-points, on one structure from earlier in the search, far from the final one. With the two compared states relaxed and with the full k-points, the best other state (spins opposed in all of the pairs at 7.24 Å, half at 7.40 Å and half at 7.61 Å) lies 4.6 meV per Mn higher. The list leaves out further states, from +1.7 up.", "Parallel spins gain 106 meV per Mn by a distortion that changes the crystal's symmetry, to which an opposed order led.", "Another order, which lay 0.5 meV per Mn below parallel spins in the rougher runs, has no final run on this state's structure. So their lead may be smaller.", "The electrons with a U may settle in several states, and this is the lowest that a search found in this cell."]}}